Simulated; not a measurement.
{"film": "amorphous Ga₂O₃", "defect": "one H in an oxygen vacancy", "method": "Plane-wave PAW DFT in VASP 6.6.1, with the potentials In_d, Ga_d_GW, Zn, O and H, at 450 eV, in a periodic amorphous cell of about 72 metal atoms, made self-consistent at the one k-point (¼, ¼, ¼). Each run begins with a rough one in PBEsol, which in a charged cell gives a BRMIX warning, as it starts from neutral atoms. Every run is a single point at a structure that r²SCAN relaxed in our DFT code, in a cell that a learned potential had quenched. A defect's structure is a minimum from a search about one site. It needn't be the lowest there, nor its charge the stable one. The cell has one defect for about 100 O, and a uniform background cancels any charge. Its O are matched to the perfect film's by the least movement, which also names any vacant site, and a distance from the defect is from the nearest of that site and its H. r²SCAN and LAK are meta-GGAs, and HSE06 is a screened hybrid. A quadrupole coupling, as NMR sees it, is C_Q = eQV_zz/h, where V_zz is the largest principal value in size of the electric field gradient at the nucleus, with the atoms at rest and no spin. η is that tensor's asymmetry, from 0 to 1, and near 1 the sign of C_Q means little. Q is 2.85783 for ²H, −25.58 for ¹⁷O, 772 for ¹¹⁵In, 107 for ⁷¹Ga and 122 for ⁶⁷Zn, in mb (Pyykkö, Mol. Phys. 116, 1328, 2018), the last good to 8%. The cores are frozen, so their polarisation is left out. The atoms described are any H, any hydroxyl's O, the nearest metal to any H on metal and, where electrons are trapped, the nearby metal or pair of metals whose spheres gain most s electrons in r²SCAN. Beside an H, those must also match the metals that hold the electrons in our DFT code. If that leaves no O or no metal, the most changed one is added, which is that within 4 Å whose 1s level the defect moves most, up or down. In, Ga and Zn count as bonded to O within 2.65, 2.35 and 2.5 Å, and to H within 2.45, 2.2 and 2.25, and H to O within 1.3.", "film's_making": "The film is modelled by 8 cubic, periodic and stoichiometric cells of 180 atoms, with no surface and no hydrogen of their own. A learned potential cooled each from a melt, at 10 K/ps from 1,900 to 700 K, at no pressure. r²SCAN relaxed the cells to zero pressure, though a cube keeps a shear stress of about 1 GPa, and aged them: it put a vacancy (neutral, and +2) or a proton at each O, or a hydride beside each metal atom, relaxed, undid that and relaxed again, and kept any form that was over 0.04 eV lower with no O–O or metal–metal bond. A wider search can still find lower ones. A sputtered or ALD film isn't made so, and its structure may differ.", "known_errors": "Against PySCF's r²SCAN with all electrons in 11 small molecules, the gradients at In, Ga and Zn were on average 10 to 12% too small with the usual potentials, and 2 to 4% with semicore ones, which free the next s and p shells. With either they were about 4% too small at O, and 3% too large at H. In four cells of amorphous InGaZnO₄, semicore potentials raised In's by 10%, Ga's by 9% and Zn's by 4%. No value here is corrected for that. In five defects' cells with the usual potentials, a cutoff of 600 eV or four k-points moved an element's in r²SCAN by under 1% on average. No larger cell was tried, and no second code has repeated a film.", "lab_check": "Against seven measured couplings of Zn, Ga and O in crystalline oxides and hydroxides, r²SCAN's median miss was 20%, which misses our bar of 15%, LAK's 20% and HSE06's 18%. r²SCAN's were 20 to 26% too small at three Ga, 43% at the one Zn, and up to 17% too large at three O. With semicore potentials, which we tried afterwards, its median miss was 18%. We found none at In or H, or in a film.", "series": "Quadrupole couplings: single H atoms in oxygen vacancies in amorphous Ga₂O₃", "cell": {"name": "cell 5, site 136", "atoms_with_no_defect": "Ga72 O108", "side_Å": 12.87, "film's_density_g/cm³": 5.26}, "charge": "−1", "hydrogen_is": "H on metal", "metals_about_the_vacant_site_in_the_perfect_film": "Ga3", "atoms_within_4_Å_of_the_defect_or_described_below,_by_their_numbers_in_this_cell,_xyz_in_Å": "the vacant site: 0.60 0.77 -0.47; H 179: 0.00 0.00 0.00; Ga 36: 1.85 0.02 -0.60; Ga 58: -1.32 -0.22 -0.79; Ga 60: 1.33 2.45 -0.56; O 172: 1.64 -1.92 -0.32; O 156: -2.28 1.01 0.54; O 150: -0.34 -1.37 -2.17; O 170: -0.36 3.24 -0.30; O 104: -2.21 -1.45 0.32; O 74: 0.46 2.41 -2.83; O 100: 2.69 0.03 -2.36; O 144: 3.53 0.22 0.32; O 177: 0.98 -0.78 2.86; O 103: 2.19 2.92 1.18; Ga 12: -2.56 -0.33 1.83; O 84: -2.10 0.58 -2.30; Ga 45: -1.72 2.67 0.84; Ga 55: 0.76 -2.76 -1.73; O 122: 2.84 3.11 -1.61; Ga 16: -0.90 1.41 -3.49; Ga 33: 3.55 1.70 1.43; Ga 26: 3.53 1.65 -2.51; O 134: -1.64 0.21 3.28", "about_this_form": ["A wider search in r²SCAN has since found a lower form at this site and charge.", "Its H is bonded as at charge +1, and metals nearby trap the two further electrons. Except in Ga-rich films with no In, such forms nearly always lie over their site's form at +1 in HSE06, even with the Fermi level at the conduction edge."], "nuclei": [{"nucleus": "²H of atom 179", "is": "an H on metal", "neighbours_(and_how_many_O_each_metal_has)": "Ga at 1.55 Å (4 O), Ga at 1.95 Å (3 O); nearest O at 2.54 and 2.55 Å", "C_Q_MHz": {"r²SCAN": 0.084, "LAK": 0.087, "HSE06": 0.086}, "η": {"r²SCAN": 0.2, "LAK": 0.2, "HSE06": 0.2}}, {"nucleus": "¹⁷O of atom 144", "is": "the most changed O within 4 Å", "neighbours_(and_how_many_O_each_metal_has)": "Ga at 1.86 Å (4 O), Ga at 1.92 Å (3 O), Ga at 1.92 Å (5 O)", "from_the_defect_Å": 3.08, "in_the_perfect_film": "Ga at 1.86 Å (4 O), Ga at 1.87 Å (4 O), Ga at 1.98 Å (5 O)", "moved_from_there_Å": 0.14, "in_the_perfect_film_in_r²SCAN": {"C_Q_MHz": 5.33, "η": 0.35}, "C_Q_MHz": {"r²SCAN": 5.08, "LAK": 4.74, "HSE06": 5.24}, "η": {"r²SCAN": 0.48, "LAK": 0.5, "HSE06": 0.49}}, {"nucleus": "⁷¹Ga of atom 58", "is": "the nearest metal to an H on metal", "neighbours": "O at 1.88, 1.88, 2.04 and 2.05 Å; H at 1.55 Å; nearest metal Ga at 2.89 Å", "from_the_defect_Å": 1.55, "in_the_perfect_film": "O at 1.89, 1.89, 1.91, 1.96 and 2.02 Å; nearest metal Ga at 2.94 Å", "moved_from_there_Å": 0.29, "in_the_perfect_film_in_r²SCAN": {"C_Q_MHz": -8.1, "η": 0.14}, "C_Q_MHz": {"r²SCAN": -22.8, "LAK": -22.9, "HSE06": -23.4}, "η": {"r²SCAN": 0.71, "LAK": 0.71, "HSE06": 0.73}}, {"nucleus": "⁷¹Ga of atom 60", "is": "a metal with a share of the trapped electrons", "neighbours": "O at 1.89, 1.95 and 2.00 Å; nearest metal Ga at 2.48 Å", "from_the_defect_Å": 1.83, "in_the_perfect_film": "O at 1.83, 1.91, 1.92, 2.03 and 2.16 Å; nearest metal Ga at 3.13 Å", "moved_from_there_Å": 0.3, "s_electrons_gained_in_r²SCAN": 0.15, "in_the_perfect_film_in_r²SCAN": {"C_Q_MHz": -20.8, "η": 0.12}, "C_Q_MHz": {"r²SCAN": 16.8, "LAK": -18.3, "HSE06": -17.6}, "η": {"r²SCAN": 0.98, "LAK": 0.96, "HSE06": 1.0}}, {"nucleus": "⁷¹Ga of atom 36", "is": "a metal with a share of the trapped electrons", "neighbours": "O at 1.92, 1.95 and 1.97 Å; H at 1.95 Å; nearest metal Ga at 2.48 Å", "from_the_defect_Å": 1.46, "in_the_perfect_film": "O at 1.83, 1.84, 1.86 and 1.88 Å; nearest metal Ga at 3.00 Å", "moved_from_there_Å": 0.47, "s_electrons_gained_in_r²SCAN": 0.1, "in_the_perfect_film_in_r²SCAN": {"C_Q_MHz": 11.8, "η": 0.26}, "C_Q_MHz": {"r²SCAN": -23.2, "LAK": -24.8, "HSE06": -24.4}, "η": {"r²SCAN": 0.47, "LAK": 0.44, "HSE06": 0.44}}], "other_atoms_within_4_Å": {"columns": "the atom (and its neighbours), its distance from the defect in Å, C_Q in MHz in the perfect film in r²SCAN, the same here in r²SCAN, LAK and HSE06, and η here in r²SCAN", "rows": ["O 172 (Ga3) 2.54 5.87 6.35 6.00 6.54 0.36", "O 156 (Ga3) 2.55 4.83 4.47 4.13 4.64 0.66", "O 150 (Ga3) 2.59 6.05 5.70 5.41 5.87 0.04", "O 170 (Ga3) 2.66 6.39 6.72 6.37 6.89 0.38", "O 104 (Ga3) 2.66 6.15 6.06 5.75 6.22 0.39", "O 74 (Ga2, was Ga3) 2.88 6.08 5.76 5.38 5.94 0.59", "O 100 (Ga3) 2.92 6.02 5.94 5.57 6.08 0.24", "O 177 (Ga2) 3.13 5.75 5.61 5.31 5.76 0.89", "O 103 (Ga3) 3.14 5.69 4.94 4.56 5.10 0.45", "Ga 12 (4 O) 3.16 -24.8 -25.7 -25.8 -26.7 0.71", "O 84 (Ga3) 3.17 5.53 5.76 5.47 5.89 0.15", "Ga 45 (4 O) 3.28 -22.3 -25.2 -25.1 -26.0 0.29", "Ga 55 (4 O) 3.35 -28.0 -20.4 -20.5 -21.3 0.37", "O 122 (Ga3) 3.43 6.26 5.41 5.09 5.57 0.42", "Ga 16 (4 O) 3.44 14.9 -18.5 -18.5 -19.3 0.94", "Ga 33 (4 O) 3.63 -16.1 -16.6 -16.7 -17.3 0.80", "Ga 26 (4 O) 3.67 10.1 -13.2 -13.4 -13.9 0.71", "O 134 (Ga3) 3.67 -5.70 -5.62 -5.35 -5.76 0.77"]}, "run_times": ["r²SCAN ground state, with core levels and field gradients, in VASP, 2 runs (180 atoms): 534 to 764 s each on 16 vCPUs (AMD EPYC).", "LAK ground state, with core levels and field gradients, in VASP (180 atoms): 668 s on 16 vCPUs (AMD EPYC).", "HSE06 ground state, with core levels and field gradients, in VASP (180 atoms): 2,710 s on 16 vCPUs (Intel Xeon)."]}